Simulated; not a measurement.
{"formula": "C18H20CuN4O6", "space_group": "P-1", "property": "band gap and magnetic moments under pressure", "method": {"name": "r²SCAN+rVV10, from cells of slightly less and more volume with the shape and atoms relaxed, at 0 K", "program": "dft", "known_error": "In our tests of r²SCAN on nine mostly stiff crystals without moments, the gap's dE/d ln V was on average 1.0 eV from the measured one and its dE/dP 7 meV per GPa, though a soft crystal's error per GPa can be many times that, and those tests say nothing of a magnet's slopes."}, "notes": ["Its molecules, chains or layers are only weakly bound to one another, so the modulus, and any slope per GPa, is rough.", "The remaining notes are on the crystal's structure and ground state.", "r²SCAN binds monovalent Cu in oxides too weakly against divalent Cu and the metal, by about 0.1 eV for each Cu atom in our test against measurement. So it makes Cu₂O unstable against CuO and Cu, though the real one is stable.", "Without a U, the gap in r²SCAN+rVV10 of a compound with moments on an open d shell can be several times too narrow.", "r²SCAN+rVV10 can choose the wrong magnetic order, or give one to a crystal that really has none."], "caution": "Some of these results are doubtful; see the notes after them.", "structure": {"cell": {"a": 7.643, "b": 7.73, "c": 8.967, "alpha": 65.48, "beta": 71, "gamma": 79.57}, "sites": [["N", "2i", 0.1972, 0.1677, 0.9547], ["N", "2i", 0.2361, 0.4529, 0.3338], ["H", "2i", 0.0419, 0.2958, 0.4826], ["H", "2i", 0.1702, 0.3445, 0.7147], ["H", "2i", 0.1902, 0.8092, 0.564], ["H", "2i", 0.2182, 0.05, 0.4244], ["H", "2i", 0.2302, 0.6065, 0.0824], ["H", "2i", 0.2428, 0.0104, 0.1894], ["H", "2i", 0.4547, 0.5135, 0.6276], ["H", "2i", 0.4694, 0.8309, 0.8771], ["H", "2i", 0.4795, 0.7986, 0.6373], ["H", "2i", 0.48, 0.1447, 0.5808], ["Cu", "1a", 0, 0, 0], ["C", "2i", 0.1395, 0.9984, 0.6885], ["C", "2i", 0.2469, 0.9415, 0.5402], ["C", "2i", 0.2541, 0.3094, 0.8011], ["C", "2i", 0.2939, 0.1246, 0.0675], ["C", "2i", 0.3033, 0.5667, 0.1792], ["C", "2i", 0.4125, 0.4032, 0.7535], ["C", "2i", 0.4547, 0.9099, 0.5206], ["C", "2i", 0.4532, 0.2136, 0.0298], ["C", "2i", 0.4798, 0.6477, 0.1329], ["O", "2i", 0.0226, 0.1376, 0.6706], ["O", "2i", 0.0694, 0.3895, 0.3606], ["O", "2i", 0.1697, 0.8977, 0.8325]], "relaxed_in": "r²SCAN+rVV10", "starting_structure": "a measured one from the Crystallography Open Database"}, "values": {"gap_slope_with_pressure_meV_per_GPa": -29.3, "gap_slope_with_log_volume_eV": 0.3, "least_direct_gap_slope_with_log_volume_eV": 0.48, "log_moment_slope_with_log_volume": null, "hydrostatic_bulk_modulus_GPa": 10.2}, "ground_state": {"method": "r²SCAN+rVV10", "program": "dft", "energy_above_hull_meV_per_atom": 265, "band_gap_eV": 1.73, "magnetic_order": "ferromagnetic", "kind_of_order_is_decided_in_this_method": false}, "notes_on_the_results": {"notes": ["With 2% less and more volume (steps of 0.02 in ln V), and the shape and atoms relaxed, in the same magnetic order, the pressure changes by +0.22 and −0.19 GPa, which is a bulk modulus of 10.2 GPa. Each 1% of volume changes a by −0.03%, b by 1.02% and c by 0.26%, and the angles too.", "The r²SCAN+rVV10 gap changes by −7 meV when squeezed and by +5 meV when stretched, so dE/d ln V is 0.30 eV and dE/dP is −29.3 meV per GPa.", "The least direct gap changes by −9 meV when squeezed and by +10 meV when stretched, so its dE/d ln V is 0.48 eV and its dE/dP is −47.1 meV per GPa.", "The moments are too weak for a slope, at 0.025 μB per atom. From the squeezed cell to the stretched one, the integral of the spin density's size is 0.025, 0.025 and 0.025 μB per atom.", "A slope of under 1 eV in the volume is within the method's error, so even its sign is unsure.", "The remaining notes are on the crystal's structure and ground state.", "Its volume ends 7% smaller and its cell's b ends 6% shorter than in the measured structure from which it began. The calculation leaves out thermal and zero-point expansion.", "The magnetic order is undecided, since the lowest states are too close to rank with confidence. The spins lie 7.6 Å or more apart and hardly couple, so they would be paramagnetic at all but the lowest temperatures.", "The gap depends on the order: in r²SCAN+rVV10 and on the same k-points, another state, with opposed spins and no net moment, has a gap that is 0.09 eV wider."]}, "run_times": {"this_property": ["r²SCAN+rVV10 relaxation in a fixed cell, 11 runs (49 atoms, 100 k-points, spin-polarised): from 27 s (1 step) to 3.0 min (10 steps) on 16 vCPUs (AMD EPYC), summing to 23 min.", "r²SCAN+rVV10 single point with band energies, 3 runs (49 atoms, 100 k-points, bands at 56 k-points, spin-polarised): 44 to 52 s each on 16 vCPUs (AMD EPYC), summing to 2.4 min.", "Together these used 6.6 vCPU-hours."]}}